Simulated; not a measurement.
{"formula": "Ca3Pd2Au", "space_group": "Cmmm", "property": "relaxed structure and formation energy", "method": {"name": "r²SCAN", "program": "dft", "known_error": "On alloys and other crystals with few anions or none in our tests, it missed measured formation enthalpies by 0.05 eV per atom and volumes by 1.5% on average. Its competing phases and elements may have used any of our builds. Put on one zero, their energies agreed within 0.13 meV per atom in nine of ten, but about one magnetic run in fifty ended in another state."}, "notes": ["A learned potential took the relaxation's first steps, and DFT finished it. No distortion of lower symmetry was looked for, except any that an order of spins or orbitals brings, so the crystal may be unstable against one.", "The values with spin–orbit coupling rest on a further run, with no atom moved. All the others leave it out.", "The hull is built from a list of measured and predicted phases of these elements, in the same method. Most of those were relaxed by a learned potential and then loosely by DFT, which in a few left the potential's cell as it was.", "In our tests the cohesive energies of 22 transition metals missed by 0.4 eV per atom on average, and a compound carries its elements' errors in proportion.", "The states at the Fermi level are averaged over about 0.1 eV.", "A label such as Ca1 counts that element's sites, in the structure's order.", "The formation energy is relative to fcc Ca, fcc Pd (ferromagnetic in r²SCAN, unlike the real metal; the moments lower that metal by about 10 meV per Pd atom) and fcc Au.", "Our list of phases has no other structure of this formula, so none was compared."], "values": {"formation_energy_eV_per_atom": -0.725, "energy_above_hull_meV_per_atom": 23, "cohesive_energy_eV_per_atom": 3.7, "band_gap_eV": 0.0, "states_at_fermi_level_per_eV_per_atom": 0.28, "unenhanced_sommerfeld_coefficient_mJ_per_K2_per_mol_of_atoms": 0.65, "density_g_per_cm3": 6.6, "volume_Å3_per_atom": 22.21, "magnetic_order": "none", "formation_energy_with_spin_orbit_eV_per_atom": -0.721, "band_gap_with_spin_orbit_eV": 0.0, "states_at_fermi_level_with_spin_orbit_per_eV_per_atom": 0.29, "dimensions_of_bonding": 3, "is_polar": false, "nearest_neighbours_Å": {"Ca–Pd": 3.02, "Ca–Au": 3.07}, "neighbours": {"Ca1": "4 Pd at 3.06 Å, 4 Au at 3.07 Å and 6 Ca (2 at 3.55 and 4 at 3.57 Å)", "Ca2": "6 Pd (2 at 3.02 and 4 at 3.07 Å), 2 Au at 3.10 Å and 6 Ca (2 at 3.47, 2 at 3.55 and 2 at 3.57 Å)", "Pd": "8 Ca (2 at 3.02, 2 at 3.06 and 4 at 3.07 Å), 2 Au at 3.54 Å and 4 Pd (2 at 3.54 and 2 at 3.55 Å)", "Au": "8 Ca (4 at 3.07 and 4 at 3.10 Å), 4 Pd at 3.54 Å and 2 Au at 3.55 Å"}, "lowest_mixture_of_other_formulas": [{"formula": "Ca4Pd3Au", "space_group": "Pmm2", "share_of_atoms": 0.667, "formation_energy_eV_per_atom": -0.73, "structure_is_by_analogy": true}, {"formula": "Ca2PdAu", "space_group": "P2_1/m", "share_of_atoms": 0.333, "formation_energy_eV_per_atom": -0.785, "structure_is_from": "Alexandria"}], "energy_above_that_mixture_meV_per_atom": 23}, "structure": {"cell": {"a": 5.014, "b": 14.973, "c": 3.55}, "sites": [["Ca", "2a", 0, 0, 0], ["Ca", "4i", 0, 0.3299, 0], ["Pd", "4j", 0, 0.1666, 0.5], ["Au", "2c", 0.5, 0, 0.5]], "relaxed_in": "r²SCAN", "before_relaxation": {"source": "a calculated one from the Alexandria database", "space_group": "Cmmm", "cell": {"a": 5.064, "b": 15.142, "c": 3.564}, "sites": [["Ca", "2a", 0, 0, 0], ["Ca", "4i", 0, 0.3294, 0], ["Pd", "4j", 0, 0.1662, 0.5], ["Au", "2c", 0.5, 0, 0.5]]}}, "notes_on_the_results": {"notes": ["The relaxed crystal is itself among the listed phases, one from Alexandria.", "No lower state came from starting with parallel spins."]}, "run_times": {"relaxation_and_ground_state": ["The learned potential PET-MAD, first guess at the structure, which DFT may not use (6 atoms): 12 s on 4 vCPUs (AMD EPYC).", "r²SCAN single point, 5 runs (6 atoms): from 9 s (240 k-points, light settings) to 18 s (640 k-points) on 4 vCPUs (AMD EPYC), summing to 67 s.", "r²SCAN relaxation (6 atoms, 288 k-points, 5 steps): 21 s on 4 vCPUs (AMD EPYC).", "r²SCAN relaxation (6 atoms, 640 k-points, 4 steps): 10 s on 16 vCPUs (AMD EPYC).", "r²SCAN single point with band energies (6 atoms, 336 k-points, bands at 310 k-points): 7 s on 16 vCPUs (AMD EPYC).", "r²SCAN single point with density of states (6 atoms, 140 k-points, 1,120-point k-mesh for the density of states): 15 s on 4 vCPUs (AMD EPYC).", "r²SCAN+SOC single point with density of states (6 atoms, 140 k-points, 1,120-point k-mesh for the density of states): 24 s on 16 vCPUs (AMD EPYC).", "Together these used 19 vCPU-minutes."]}}